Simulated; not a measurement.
{"formula": "Cs3BAs2", "space_group": "C2/c", "property": "Seebeck coefficient against doping and temperature", "of": {"carriers": "electrons"}, "method": {"name": "Boltzmann equation at a constant relaxation time, on r²SCAN's bands with spin–orbit coupling and without rVV10", "program": "The DFT code and BoltzTraP2 26.3.1", "known_error": "In our only tests with gaps over 1 eV in r²SCAN, on three oxides and TiCoSb, whose gaps reach 2.2 eV, it fell short of all 14 measured coefficients, typically by a third. Our checks add no k-points between the lines that a note describes, so a value can occasionally be off by several times what they show, above all where many bands cross near an edge, as in a supercell."}, "notes": ["Each mass is that of one parabolic band with as many electrons and the same conductivity or Seebeck coefficient.", "The values without an axis are for grains of all orientations side by side. In so low a symmetry the axes are the conductivity's principal ones, which are found anew at each doping and temperature.", "While one sign of carrier conducts, the coefficient depends on how the relaxation time changes with energy, and not on its length. The second set of values has scattering in proportion to the density of states, which in doped crystals missed measurements by more, nearly always falling short, and sometimes had the wrong sign.", "The highest power factor is sought among the dopings of 10¹⁷ to 10²¹ per cm³ that give the coefficient the carriers' own sign, and leave the Fermi level within 0.5 eV of the gap.", "Doping only moves the Fermi level in the static crystal's bands, which is crude at 10²¹ per cm³. Phonon drag and polarons are left out, and whether the crystal can be so doped or so heated isn't calculated.", "The remaining notes are on the crystal's structure and ground state.", "The gap in r²SCAN+rVV10 is typically 20 to 30% too narrow, by our tests."], "values": {"net_doping_per_cm3": [1e+18, 1e+19, 1e+20, 1e+21], "seebeck_coefficient_microvolt_per_K": {"300 K": [-520, -324, -150, -46], "600 K": [-624, -426, -236, -79], "900 K": [-678, -480, -286, -109]}, "seebeck_coefficient_with_scattering_by_density_of_states_microvolt_per_K": {"300 K": [-461, -266, -95, -4], "600 K": [-553, -355, -167, -21], "900 K": [-608, -410, -216, -47]}, "seebeck_coefficient_by_axis_microvolt_per_K": {"best conducting": {"300 K": [-519, -323, -149, -51], "600 K": [-626, -429, -240, -84], "900 K": [-683, -485, -290, -112]}, "second": {"300 K": [-519, -323, -149, -42], "600 K": [-620, -423, -232, -75], "900 K": [-674, -476, -281, -104]}, "third": {"300 K": [-526, -331, -156, -35], "600 K": [-623, -425, -233, -73], "900 K": [-675, -476, -281, -106]}}, "conductivity_over_relaxation_time_1e18_per_ohm_m_s": {"300 K": [0.042, 0.42, 4.1, 33], "600 K": [0.038, 0.38, 3.7, 29], "900 K": [0.032, 0.32, 3.1, 24]}, "conductivity_over_relaxation_time_by_axis_1e18_per_ohm_m_s": {"best conducting": {"300 K": [0.065, 0.64, 6.2, 53], "600 K": [0.058, 0.58, 5.7, 46], "900 K": [0.05, 0.5, 4.9, 39]}, "second": {"300 K": [0.043, 0.43, 4.1, 31], "600 K": [0.038, 0.38, 3.7, 27], "900 K": [0.032, 0.31, 3.0, 23]}, "third": {"300 K": [0.02, 0.2, 2.0, 15], "600 K": [0.019, 0.19, 1.8, 13], "900 K": [0.015, 0.15, 1.5, 11]}}, "undoped_seebeck_coefficient_microvolt_per_K": {"900 K": -1011}, "undoped_seebeck_coefficient_with_scattering_by_density_of_states_microvolt_per_K": {"900 K": -1100}, "undoped_seebeck_coefficient_by_axis_microvolt_per_K": {"best conducting": {"900 K": -1024}, "second": {"900 K": -1008}, "third": {"900 K": -974}}, "undoped_conductivity_over_relaxation_time_1e18_per_ohm_m_s": {"900 K": 7.9e-05}, "undoped_conductivity_over_relaxation_time_by_axis_1e18_per_ohm_m_s": {"best conducting": {"900 K": 0.00012}, "second": {"900 K": 7.7e-05}, "third": {"900 K": 3.8e-05}}, "undoped_carriers_of_each_sign_per_cm3": {"900 K": 2200000000000000.0}, "fermi_level_above_the_conduction_band_bottom_eV": {"300 K": [-0.09, -0.03, 0.05, 0.23], "600 K": [-0.24, -0.12, 0.01, 0.21], "900 K": [-0.42, -0.24, -0.06, 0.18]}, "conductivity_mass_in_electron_masses": {"300 K": [0.66, 0.67, 0.69, 0.85], "600 K": [0.73, 0.74, 0.76, 0.98], "900 K": [0.87, 0.87, 0.9, 1.2]}, "seebeck_mass_in_electron_masses": {"300 K": [1.2, 1.2, 1.3, 1.5], "600 K": [1.4, 1.4, 1.4, 1.4], "900 K": [1.4, 1.4, 1.4, 1.3]}, "highest_power_factor_over_relaxation_time_1e10_W_per_m_K2_s": {"300 K": 9.9, "600 K": 26, "900 K": 36}, "doping_at_that_power_factor_per_cm3": {"300 K": 3e+20, "600 K": 3e+20, "900 K": 4e+20}, "seebeck_coefficient_at_that_power_factor_microvolt_per_K": {"300 K": -100, "600 K": -147, "900 K": -170}, "gap_of_these_bands_eV": 1.96}, "structure": {"cell": {"a": 9.971, "b": 9.782, "c": 10.051, "beta": 110.31}, "sites": [["Cs", "4e", 0, 0.1546, 0.25], ["Cs", "8f", 0.2035, 0.4476, 0.9826], ["B", "4e", 0, 0.787, 0.25], ["As", "8f", 0.122, 0.2152, 0.645]], "relaxed_in": "r²SCAN+rVV10", "starting_structure": "a calculated one from the Materials Project"}, "ground_state": {"method": "r²SCAN+rVV10", "program": "dft", "energy_above_hull_meV_per_atom": 0, "magnetic_order": "none"}, "notes_on_the_results": {"notes": ["The bands have a gap of 1.96 eV, against a gap of 1.99 eV without spin–orbit coupling.", "Within 0.3 eV of their bottom, the conduction bands have minima at a point near k = (0.65, 0.02, −0.38) (2 valleys), at Γ (one valley, 0.06 eV higher) and at a point near k = (0, 0.6, 0) (2 valleys, 0.23 eV higher). Here k is in the reciprocal axes of the conventional cell. Valleys with a barrier of under 15 meV between them count as one. Where two bands cross, the interpolation can make the crossing look like a valley.", "The sums count the calculated bands' states within 1.2 eV of the band edges, with BoltzTraP2's limit on the Fermi function's argument (fd._FD_XMAX) set to 60. For the second set, our script finds the mean squared velocity at each energy in bins of 0.005 meV, on up to eight randomly shifted k-meshes.", "BoltzTraP2 interpolated the bands from 1,543 k-points that symmetry leaves distinct, and misses further points near the edges by about 1 meV. The crystal's lattice planes lie up to 9.4 Å apart, so each k-point near a band edge was put on a line of 16 across the zone, at right angles to those planes. As a check, the sums were repeated with lines of half as many, and with a Fourier series that is smoother from one line to the next, each time with other random shifts. That changes the given tables of Seebeck coefficients and conductivities by 2% or less, with a coefficient's size taken as at least 86 μV/K and at most 500.", "The undoped values hang on the gap, and the coefficient above all on the assumption that electrons and holes have the same relaxation time. At 900 K they hold only for a perfect crystal, since a real one's defects can outnumber so few carriers. At 300 and 600 K so few carriers cross the gap that they aren't given."]}, "run_times": {"this_property": ["r²SCAN single point, 2 runs (12 atoms): 9 s (24 k-points) and 23 s (96 k-points) on 4 vCPUs (AMD EPYC).", "r²SCAN single point with band energies, 2 runs (12 atoms, 24 k-points): 9 s (bands at 35 k-points) and 12 s (bands at 79 k-points) on 16 vCPUs (AMD EPYC).", "r²SCAN single point with band energies (12 atoms, 24 k-points, bands at 30 k-points): 18 s on 4 vCPUs (AMD EPYC).", "r²SCAN+SOC single point with band energies, 3 runs (12 atoms, 24 k-points): from 30 s (bands at 32 k-points) to 3.2 min (bands at 165 k-points) on 16 vCPUs (Intel Xeon), summing to 5.5 min.", "r²SCAN+SOC single point with band energies, 6 runs (12 atoms, 24 k-points): from 1.8 min (bands at 212 k-points) to 5.9 min (bands at 213 k-points) on 16 vCPUs (Intel Xeon), summing to 26 min.", "BoltzTraP2, band interpolation and Boltzmann transport, 3 runs (12 atoms, 10 bands): from 15 s (778 irreducible k-points) to 26 s (1,543 irreducible k-points) on 4 vCPUs (AMD EPYC), summing to 63 s.", "BoltzTraP2, band interpolation and search for valleys (12 atoms, 10 bands, 273 irreducible k-points): 2 s on 4 vCPUs (AMD EPYC).", "Together these used 8.7 vCPU-hours."]}}